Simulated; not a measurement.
{"formula": "La2Pt3ZnSi4", "space_group": "P-4m2", "property": "orbital make-up of the electronic states", "method": {"name": "r²SCAN, with Löwdin's projections of the states", "program": "our DFT code", "known_error": "In our tests on 61 crystals, our DFT code and VASP agreed within 0.05 eV on a centre and 1 point on a share nine times in ten, but another choice of orbitals often changes a share by 10 to 60% of itself, and typically moves a centre by 0.1 eV, or by 0.3 for an early metal's d and 0.7 for a metal's p."}, "notes": ["Our DFT code projects the states on free atoms' orbitals, made orthogonal by Löwdin's method, and our own script averages over energy, so counts and shares are approximate.", "A shell's centre is the mean energy of the middle 80% of its filled states, over all its element's atoms, and its marks are the means around their 10% and 90% points. Its count includes its share of the bonds, so a formally empty shell has one too.", "In our tests against measurement (in arXiv:1505.05245 and arXiv:2007.11150), r²SCAN put the d states of Zn and Cd 1.6 to 3.2 eV too high.", "Energies are from the Fermi level, and states are counted down to −12 eV, or −17 for La 5d, Zn 3d and Si 3p. A shell may have gaps between its marks, so its centre is a mean and needn't be a level. Weight in a distant band can pull a mark far out, and the centre too.", "Densities of states are of both spins, and are converged to about 5%, except beside narrow peaks and in dips. Those at the Fermi level are averaged over about 0.1 eV, so beside a steep edge they take in its tail.", "The rest of the states lies in shells that aren't named, such as most elements' outer s, or in no orbital, as between the atoms. Most metals' empty p shells aren't projected on, so their neighbours' counts and shares take in part of that weight.", "The d shell of La is wide enough to take in part of the neighbours' states, so its weight in the filled states and at the Fermi level can be too high.", "The f shell of La is empty in the free atom, so its count is mixed in from other states, and its weight in the filled states and at the Fermi level depends much on the projection.", "These states are calculated without spin–orbit coupling, which would split Pt 5d."], "values": {"filled_shells": {"La 5d": {"electrons_per_atom": 2.3, "centre_eV": -2.88, "lower_mark_eV": -8.2, "upper_mark_eV": -0.4}, "La 4f": {"electrons_per_atom": 0.2, "centre_eV": -2.08, "lower_mark_eV": -5.9, "upper_mark_eV": -0.2}, "Pt 5d": {"electrons_per_atom": 8.9, "centre_eV": -4.25, "lower_mark_eV": -6.3, "upper_mark_eV": -2.1}, "Zn 3d": {"electrons_per_atom": 9.9, "centre_eV": -7.64, "lower_mark_eV": -8.0, "upper_mark_eV": -7.2}, "Si 3p": {"electrons_per_atom": 3.0, "centre_eV": -3.69, "lower_mark_eV": -7.5, "upper_mark_eV": -0.7}}, "states_at_the_fermi_level_per_eV_per_atom": 0.34, "mean_states_per_eV_per_atom_in_ranges_from_the_fermi_level": {"−1.5 to 0 eV": 0.51, "−0.3 to 0 eV": 0.37, "0 to 0.3 eV": 0.32, "0 to 1.5 eV": 0.27}, "shares_at_the_fermi_level_percent": {"Si 3p": 33, "La 5d": 30, "Pt 5d": 16, "La 4f": 5, "the rest": 16}, "states_at_the_fermi_level_per_eV_per_atom_of_its_element": {"La 5d": 0.51, "La 4f": 0.088, "Pt 5d": 0.18, "Zn 3d": 0.014, "Si 3p": 0.28}}, "structure": {"cell": {"a": 4.271, "c": 10.035}, "sites": [["La", "2g", 0, 0.5, 0.2533], ["Pt", "1a", 0, 0, 0], ["Pt", "2g", 0, 0.5, 0.6182], ["Zn", "1b", 0.5, 0.5, 0], ["Si", "1c", 0.5, 0.5, 0.5], ["Si", "1d", 0, 0, 0.5], ["Si", "2g", 0, 0.5, 0.8643]], "relaxed_in": "r²SCAN", "starting_structure": "a calculated one from the Alexandria database"}, "ground_state": {"method": "r²SCAN", "program": "our DFT code", "energy_above_hull_meV_per_atom": 0, "magnetic_order": "none"}, "notes_on_the_results": {"notes": ["Within 1.5 eV of the Fermi level the density of states, per eV and atom and averaged over about 0.1 eV, is highest (0.70) at −1.10 eV. It stays above half of that from −2.48 to −0.03 eV, which reaches beyond those 1.5 eV. Within 1.5 eV of the Fermi level it is lowest (0.17) at the upper end of that range."]}, "run_times": {"this_property": ["Our DFT code, r²SCAN single point with density of states (10 atoms, 256 k-points, 1,575-point k-mesh for the density of states): 24 s on 16 vCPUs (AMD EPYC)."]}}